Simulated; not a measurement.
{"formula": "Mg6Sb2PN", "space_group": "Fm-3m", "property": "electronic permittivity and Born charges", "method": {"name": "HSE06 perturbation theory, with the ions held, on the structure from r²SCAN", "program": "dft", "known_error": "In our tests of HSE06 on 19 crystals without moments, the electronic permittivity was typically 2% from the measured one, and at worst 35% too low."}, "notes": ["The indices and the reflectance, at normal incidence, hold well below the gap and above the vibrations, and the polarisability is by Clausius and Mossotti's relation.", "Tensors have x along a and y in the plane of a and b, and a Born tensor is that of the atom at its site's listed position, with a row for each direction of the field.", "The values leave out spin–orbit coupling.", "The remaining notes are on the crystal's structure and ground state.", "With spin–orbit coupling a gap in r²SCAN is usually too narrow, so it needn't be nearer the real one than the gap without."], "caution": "Some of these results are doubtful; see the notes after them.", "values": {"electronic_permittivity": 12.3, "refractive_index": 3.5, "principal_refractive_indices": [3.504, 3.504, 3.504], "birefringence": 0.0, "reflectance_below_the_gap": 0.309, "electronic_polarisability_Å3_per_formula_unit": 36.4, "electronic_permittivity_tensor": [[12.3, 0, 0], [0, 12.3, 0], [0, 0, 12.3]], "born_charges_e": [{"site": "Mg", "mean": 2.55, "tensor": [[1.9, 0, 0], [0, 2.88, 0], [0, 0, 2.88]]}, {"site": "Sb", "mean": -3.93}, {"site": "P", "mean": -3.08}, {"site": "N", "mean": -4.39}]}, "structure": {"cell": {"a": 9.176}, "sites": [["Mg", "24e", 0.2693, 0, 0], ["Sb", "8c", 0.25, 0.25, 0.25], ["P", "4a", 0, 0, 0], ["N", "4b", 0.5, 0.5, 0.5]], "relaxed_in": "r²SCAN", "starting_structure": "a calculated one from the Alexandria database"}, "ground_state": {"method": "r²SCAN", "program": "dft", "energy_above_hull_meV_per_atom": 65, "magnetic_order": "none"}, "notes_on_the_results": {"notes": ["Where the gap without exact exchange is narrow or closed, as it is here, HSE06's electronic permittivity can be far off.", "The structure's stability wasn't tested in HSE06. In r²SCAN a vibration at Γ is imaginary, at 81i cm⁻¹.", "The remaining notes are on the crystal's structure and ground state.", "Without spin–orbit coupling, a narrow gap in r²SCAN of a compound of Sb, Te, Hg or Tl can be too wide as well as too narrow."]}, "run_times": {"this_property": ["HSE06 single point (10 atoms, 4×4×4 k-mesh): 8 s on 16 vCPUs (AMD EPYC).", "HSE06 DFPT permittivity and Born charges with their ground state (10 atoms, 4×4×4 k-mesh, 8×8×8 k-mesh for the field's response in a reduced basis, 10×10×10 k-mesh for the sum of the electric susceptibility, 2×2×2 k-mesh for the exact exchange in that response): 2.9 min on 32 vCPUs (Intel Xeon).", "Together these used 93 vCPU-minutes."]}}